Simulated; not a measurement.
{"formula": "LiTl3Pa2Se6", "space_group": "C2/m", "property": "magnetic ground state among collinear orders", "method": {"name": "r²SCAN+rVV10", "program": "dft", "known_error": "On compounds of Ce, Yb and the actinides in our tests, it told rightly whether a magnet has a net moment or is an antiferromagnet in 29 of 41, and gave moments to 30 of 43 that have no magnetic order. Its competing phases and elements may have used any of our builds. Put on one zero, their energies agreed within 0.13 meV per atom in nine of ten, but about one magnetic run in fifty ended in another state."}, "notes": ["The moments are spins alone, and a site's is that within a sphere whose radius is about 0.4 of its atom's shortest bond.", "The values with spin–orbit coupling rest on a further run, with no atom moved and the spins started along c. All the others leave it out.", "Few compounds of Pa have been made, so a missing competing phase is likelier than usual.", "A partly filled 5f shell has several states in r²SCAN, and a calculation can end in one that is up to 0.1 eV per atom above the lowest, with another gap and another ranking of the magnetic orders.", "The moments on protactinium are the spins alone, without the orbital moment, which opposes the spin and is usually as large or larger. The real moments on protactinium, and their order, may be quite different, or they may vanish.", "The fillings of the 5f orbitals in these states weren't compared, so some of the difference between them may not be a coupling of the spins.", "r²SCAN puts the filled 5f levels of protactinium too high and the empty ones too low, so the real gap may be much wider than r²SCAN's.", "The ground state's band edges weren't searched for again with spin–orbit coupling, so its gap with that may be too wide. The ground state's two gaps alone don't show whether spin–orbit coupling has inverted the bands.", "With spin–orbit coupling a gap in r²SCAN+rVV10 is usually too narrow, unless the bands are inverted, so it needn't be nearer the real one than the gap without."], "caution": "Some of these results are doubtful; see the notes after them.", "values": {"magnetic_order": "antiferromagnetic", "kind_of_order_is_decided_in_this_method": true, "net_moment_μB_per_formula_unit": 0.0, "site_moments_μB": {"Pa": [0.94, -0.94]}, "with_spin_orbit": {"sizes_of_spin_moments_μB": {"Pa": 0.84}}, "without_it_on_the_same_k_points": {"sizes_of_spin_moments_μB": {"Pa": 0.94}}, "list_of_orders": [{"order": "spins opposed in none of the Pa–Pa pairs at 4.10 Å, none at 4.38 Å, all at 6.80 Å and all at 7.96 Å", "energy_meV_per_magnetic_atom": -0.1}, {"order": "parallel spins", "energy_meV_per_magnetic_atom": 0}, {"order": "spins opposed in none of the Pa–Pa pairs at 4.10 Å, none at 4.38 Å, none at 6.80 Å and all at 7.96 Å", "energy_meV_per_magnetic_atom": 0.2}, {"order": "spins opposed in none of the Pa–Pa pairs at 4.10 Å, none at 4.38 Å, all at 6.80 Å and none at 7.96 Å", "energy_meV_per_magnetic_atom": 0.7}, {"order": "the ground state's order (spins opposed in all of the Pa–Pa pairs at 4.10 Å, half at 4.38 Å, none at 6.80 Å and half at 7.96 Å)", "energy_meV_per_magnetic_atom": 5.8}]}, "structure": {"cell": {"a": 19.593, "b": 4.215, "c": 8.996, "beta": 111.03}, "sites": [["Li", "2a", 0, 0, 0], ["Tl", "2c", 0, 0, 0.5], ["Tl", "4i", 0.3442, 0, 0.1734], ["Pa", "4i", 0.34, 0, 0.685], ["Se", "4i", 0.1622, 0, 0.1024], ["Se", "4i", 0.1776, 0, 0.5513], ["Se", "4i", 0.4874, 0, 0.7721]], "relaxed_in": "r²SCAN+rVV10", "starting_structure": "a calculated one from the Alexandria database"}, "ground_state": {"method": "r²SCAN+rVV10", "program": "dft", "energy_above_hull_meV_per_atom": 42}, "notes_on_the_results": {"notes": ["By their coarse meshes of k-points, the list's energies can be several meV off.", "Spins are opposed in all of the Pa–Pa pairs at 4.22 Å and in half at 4.42 Å. The spins form (110) layers 1.3 to 2.8 Å apart, two up and two down.", "This is the lowest state found from 12 collinear starts. The list's distances and energies, per Pa, are from rougher runs with fewer k-points, on the structure relaxed from parallel spins. With the two compared states relaxed and with the full k-points, this state lies 23 meV per Pa below parallel spins. The order that is lowest in the list has no final run to set against this one, so the pattern of the opposed spins is in doubt. The list leaves out further states, from +6.2 up. In the list, the states at −0.1, 0, +0.2 and +0.7 are metals.", "This order ends lower than in the list, after a relaxation that strains the crystal by up to 2.8% and shifts atoms by up to 0.05 Å."]}}